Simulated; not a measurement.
{"series": "Monolayers with Cl on the site of an anion beside a vacancy on the site of an anion in the same plane of atoms", "what_changes": "the host", "about": "These values are gathered from the members' own records, and the series may have further members that aren't given here. A pair of members is compared in the methods that have both. The methods disagree on it if two put it in opposite orders, each by more than any stated margin, and it's otherwise too close to tell if one is within that margin. Signs are counted likewise. A percentage is null where the mean size is within the margin. Agreement between methods doesn't show that they're right.", "quantities": [{"quantity": "the neutral defect's formation energy, with every element from its own phase, in eV", "methods_and_checks": ["Plane-wave DFT, of single defects or pairs in free-standing monolayers, in cells of 72 to 252 sites at Γ, with no spin–orbit coupling. Each charge's lowest shape and spin was searched for, and charged cells are corrected to a lone defect. HSE06, r²SCAN+rVV10 and rev-vdW-DF2 are relaxed on their own lattices. The screened hybrid, whose exact exchange follows the sheet's screening, is a single point on HSE06's structure. X_Y is X on a site of Y, v a vacancy, ad an adatom and i an interstitial. The levels missed their lab check, by about 15% of the gap against 12 that were measured on substrates, and ordered those no better than chance. HSE06's type of doping was right in 24 of 26 cases. No formation energy was checked against a measurement."], "members": [{"member": "Cl_S–v_S in MoS₂", "HSE06": 3.63, "r²SCAN+rVV10": 3.42, "rev-vdW-DF2": 3.45}, {"member": "Cl_S–v_S in WS₂", "HSE06": 4.33, "r²SCAN+rVV10": 4.05, "rev-vdW-DF2": 3.98}, {"member": "Cl_Se–v_Se in WSe₂", "HSE06": 3.84, "r²SCAN+rVV10": 3.45, "rev-vdW-DF2": 3.27}, {"member": "Cl_Se–v_Se in MoSe₂", "HSE06": 3.29, "r²SCAN+rVV10": 3.0, "rev-vdW-DF2": 2.92}, {"member": "Cl_Se–v_Se in InSe", "HSE06": 2.5, "r²SCAN+rVV10": 2.14, "rev-vdW-DF2": 1.68}, {"member": "Cl_S–v_S in HfS₂", "note": "A carrier spreads over the cell, so this value depends on the cell's size. In r²SCAN+rVV10 it moves by +0.30 eV from Γ to the zone's boundary. At the charge 0, r²SCAN+rVV10 has another shape or spin than HSE06, and rev-vdW-DF2 starts from that.", "HSE06": 4.41, "r²SCAN+rVV10": 3.91, "rev-vdW-DF2": 3.16}, {"member": "Cl_Se–v_Se in PtSe₂", "note": "The defect overlaps its images, so this value depends on the cell's size. In r²SCAN+rVV10 it moves by +0.17 eV from Γ to the zone's boundary. At the charge 0, r²SCAN+rVV10 has another shape or spin than HSE06, and rev-vdW-DF2 starts from that.", "HSE06": 2.53, "r²SCAN+rVV10": 2.26, "rev-vdW-DF2": 2.04}, {"member": "Cl_S–v_S in SnS₂", "note": "In rev-vdW-DF2 a carrier spreads over the cell, unlike in HSE06.", "HSE06": 1.42, "r²SCAN+rVV10": 1.36, "rev-vdW-DF2": 0.71}, {"member": "Cl_O–v_O in SnO", "note": "At the charge 0, r²SCAN+rVV10 has another shape or spin than HSE06, and rev-vdW-DF2 starts from that. At the charge 0 the same atoms were 0.4 eV lower as another defect, in HSE06, which isn't counted.", "HSE06": 6.42, "r²SCAN+rVV10": 6.92, "rev-vdW-DF2": 6.48}], "agreement": {"margin": 0.1, "all methods": {"on_each_member's_sign": {"agree": 9, "disagree": 0}, "on_each_pair's_order": {"agree": 31, "disagree": 3, "too_close_to_tell": 2}}, "r²SCAN+rVV10 against HSE06": {"on_each_member's_sign": {"agree": 9, "disagree": 0}, "on_each_pair's_order": {"agree": 33, "disagree": 0, "too_close_to_tell": 3}, "mean_difference": -0.207, "mean_absolute_difference_as_percent_of_the_mean_size": 8.8, "mean_absolute_difference_in_changes_between_members_as_percent_of_their_mean_size": 17.8}, "rev-vdW-DF2 against HSE06": {"on_each_member's_sign": {"agree": 9, "disagree": 0}, "on_each_pair's_order": {"agree": 31, "disagree": 3, "too_close_to_tell": 2}, "mean_difference": -0.52, "mean_absolute_difference_as_percent_of_the_mean_size": 14.8, "mean_absolute_difference_in_changes_between_members_as_percent_of_their_mean_size": 27.0}}}, {"quantity": "the (+1/0) level, in eV above the middle of each method's own gap", "methods_and_checks": ["Plane-wave DFT, of single defects or pairs in free-standing monolayers, in cells of 72 to 252 sites at Γ, with no spin–orbit coupling. Each charge's lowest shape and spin was searched for, and charged cells are corrected to a lone defect. HSE06, r²SCAN+rVV10 and rev-vdW-DF2 are relaxed on their own lattices. The screened hybrid, whose exact exchange follows the sheet's screening, is a single point on HSE06's structure. X_Y is X on a site of Y, v a vacancy, ad an adatom and i an interstitial. The levels missed their lab check, by about 15% of the gap against 12 that were measured on substrates, and ordered those no better than chance. HSE06's type of doping was right in 24 of 26 cases. No formation energy was checked against a measurement."], "members": [{"member": "Cl_S–v_S in MoS₂", "note": "HSE06's gap is 2.22 eV.", "HSE06": -0.32, "screened hybrid": -0.27, "r²SCAN+rVV10": -0.27, "rev-vdW-DF2": -0.21}, {"member": "Cl_S–v_S in WS₂", "note": "HSE06's gap is 2.36 eV.", "HSE06": -0.21, "screened hybrid": -0.21, "r²SCAN+rVV10": -0.21, "rev-vdW-DF2": -0.2}, {"member": "Cl_Se–v_Se in WSe₂", "note": "HSE06's gap is 2.08 eV.", "HSE06": -0.25, "screened hybrid": -0.24, "r²SCAN+rVV10": -0.22, "rev-vdW-DF2": -0.2}, {"member": "Cl_Se–v_Se in MoSe₂", "note": "HSE06's gap is 1.98 eV.", "HSE06": -0.4, "screened hybrid": -0.32, "r²SCAN+rVV10": -0.3, "rev-vdW-DF2": -0.22}, {"member": "Cl_Se–v_Se in InSe", "note": "HSE06's gap is 2.27 eV.", "HSE06": 0.01, "screened hybrid": -0.06, "r²SCAN+rVV10": -0.08, "rev-vdW-DF2": 0.09}, {"member": "Cl_S–v_S in HfS₂", "note": "HSE06's gap is 2.18 eV. A carrier spreads over the cell, so this is a shallow, band-like level whose depth is mostly set by the cell's size, above all in the screened hybrid. In r²SCAN+rVV10 it moves by +0.02 eV from Γ to the zone's boundary. At the charge +1, r²SCAN+rVV10 has another shape or spin than HSE06, and rev-vdW-DF2 starts from that. At the charge 0, r²SCAN+rVV10 has another shape or spin than HSE06, and rev-vdW-DF2 starts from that.", "HSE06": 0.83, "screened hybrid": 0.86, "r²SCAN+rVV10": 0.58, "rev-vdW-DF2": 0.39}, {"member": "Cl_Se–v_Se in PtSe₂", "note": "HSE06's gap is 1.98 eV. At the charge 0, r²SCAN+rVV10 has another shape or spin than HSE06, and rev-vdW-DF2 starts from that.", "HSE06": -0.21, "screened hybrid": -0.13, "r²SCAN+rVV10": -0.13, "rev-vdW-DF2": -0.1}, {"member": "Cl_S–v_S in SnS₂", "note": "HSE06's gap is 2.52 eV. In rev-vdW-DF2 a carrier spreads over the cell, unlike in HSE06.", "HSE06": 0.68, "screened hybrid": 0.63, "r²SCAN+rVV10": 0.53, "rev-vdW-DF2": 0.38}, {"member": "Cl_O–v_O in SnO", "note": "HSE06's gap is 3.99 eV. At the charge 0, r²SCAN+rVV10 has another shape or spin than HSE06, and rev-vdW-DF2 starts from that. At the charge +1 the same atoms were 0.4 eV lower as another defect, in r²SCAN+rVV10, which isn't counted. At the charge 0 the same atoms were 0.4 eV lower as another defect, in HSE06, which isn't counted.", "HSE06": 0.18, "screened hybrid": 0.01, "r²SCAN+rVV10": 0.1, "rev-vdW-DF2": 0.18}], "agreement": {"margin": 0.1, "all methods": {"on_each_member's_sign": {"agree": 6, "disagree": 0, "too_close_to_tell": 3}, "on_each_pair's_order": {"agree": 25, "disagree": 0, "too_close_to_tell": 11}}, "screened hybrid against HSE06": {"on_each_member's_sign": {"agree": 7, "disagree": 0, "too_close_to_tell": 2}, "on_each_pair's_order": {"agree": 27, "disagree": 0, "too_close_to_tell": 9}, "mean_difference": -0.00444, "mean_absolute_difference_as_percent_of_the_mean_size": 17.5, "mean_absolute_difference_in_changes_between_members_as_percent_of_their_mean_size": 18.7}, "r²SCAN+rVV10 against HSE06": {"on_each_member's_sign": {"agree": 7, "disagree": 0, "too_close_to_tell": 2}, "on_each_pair's_order": {"agree": 26, "disagree": 0, "too_close_to_tell": 10}, "mean_difference": -0.0344, "mean_absolute_difference_as_percent_of_the_mean_size": 26.9, "mean_absolute_difference_in_changes_between_members_as_percent_of_their_mean_size": 27.6}, "rev-vdW-DF2 against HSE06": {"on_each_member's_sign": {"agree": 7, "disagree": 0, "too_close_to_tell": 2}, "on_each_pair's_order": {"agree": 26, "disagree": 0, "too_close_to_tell": 10}, "mean_difference": -0.0222, "mean_absolute_difference_as_percent_of_the_mean_size": 41.4, "mean_absolute_difference_in_changes_between_members_as_percent_of_their_mean_size": 44.4}}}, {"quantity": "the (0/-1) level, in eV above the middle of each method's own gap", "methods_and_checks": ["Plane-wave DFT, of single defects or pairs in free-standing monolayers, in cells of 72 to 252 sites at Γ, with no spin–orbit coupling. Each charge's lowest shape and spin was searched for, and charged cells are corrected to a lone defect. HSE06, r²SCAN+rVV10 and rev-vdW-DF2 are relaxed on their own lattices. The screened hybrid, whose exact exchange follows the sheet's screening, is a single point on HSE06's structure. X_Y is X on a site of Y, v a vacancy, ad an adatom and i an interstitial. The levels missed their lab check, by about 15% of the gap against 12 that were measured on substrates, and ordered those no better than chance. HSE06's type of doping was right in 24 of 26 cases. No formation energy was checked against a measurement."], "members": [{"member": "Cl_S–v_S in MoS₂", "note": "HSE06's gap is 2.22 eV.", "HSE06": 0.81, "screened hybrid": 0.85, "r²SCAN+rVV10": 0.82, "rev-vdW-DF2": 0.86}, {"member": "Cl_S–v_S in WS₂", "note": "HSE06's gap is 2.36 eV.", "HSE06": 0.88, "screened hybrid": 0.88, "r²SCAN+rVV10": 0.85, "rev-vdW-DF2": 0.75}, {"member": "Cl_Se–v_Se in WSe₂", "note": "HSE06's gap is 2.08 eV.", "HSE06": 0.73, "screened hybrid": 0.73, "r²SCAN+rVV10": 0.7, "rev-vdW-DF2": 0.62}, {"member": "Cl_Se–v_Se in MoSe₂", "note": "HSE06's gap is 1.98 eV.", "HSE06": 0.63, "screened hybrid": 0.69, "r²SCAN+rVV10": 0.69, "rev-vdW-DF2": 0.73}, {"member": "Cl_Se–v_Se in InSe", "note": "HSE06's gap is 2.27 eV.", "HSE06": 0.76, "screened hybrid": 0.75, "r²SCAN+rVV10": 0.71, "rev-vdW-DF2": 0.75}, {"member": "Cl_S–v_S in HfS₂", "note": "No such level was found in or near the gap."}, {"member": "Cl_Se–v_Se in PtSe₂", "note": "HSE06's gap is 1.98 eV. At the charge 0, r²SCAN+rVV10 has another shape or spin than HSE06, and rev-vdW-DF2 starts from that. At the charge -1, r²SCAN+rVV10 has another shape or spin than HSE06, and rev-vdW-DF2 starts from that.", "HSE06": 0.57, "screened hybrid": 0.61, "r²SCAN+rVV10": 0.67, "rev-vdW-DF2": 0.73}, {"member": "Cl_S–v_S in SnS₂", "note": "HSE06's gap is 2.52 eV. In rev-vdW-DF2 a carrier spreads over the cell, unlike in HSE06.", "HSE06": 0.99, "screened hybrid": 1.04, "r²SCAN+rVV10": 0.97, "rev-vdW-DF2": 0.85}, {"member": "Cl_O–v_O in SnO", "note": "HSE06's gap is 3.99 eV. At the charge 0, r²SCAN+rVV10 has another shape or spin than HSE06, and rev-vdW-DF2 starts from that. At the charge 0 the same atoms were 0.4 eV lower as another defect, in HSE06, which isn't counted. At the charge -1 the same atoms were 1.0 eV lower as another defect, in r²SCAN+rVV10's rough search, which isn't counted.", "HSE06": 0.43, "screened hybrid": 0.54, "r²SCAN+rVV10": 0.51, "rev-vdW-DF2": 0.53}], "agreement": {"margin": 0.1, "all methods": {"on_each_member's_sign": {"agree": 8, "disagree": 0}, "on_each_pair's_order": {"agree": 11, "disagree": 1, "too_close_to_tell": 16}}, "screened hybrid against HSE06": {"on_each_member's_sign": {"agree": 8, "disagree": 0}, "on_each_pair's_order": {"agree": 20, "disagree": 0, "too_close_to_tell": 8}, "mean_difference": 0.0362, "mean_absolute_difference_as_percent_of_the_mean_size": 5.3, "mean_absolute_difference_in_changes_between_members_as_percent_of_their_mean_size": 21.4}, "r²SCAN+rVV10 against HSE06": {"on_each_member's_sign": {"agree": 8, "disagree": 0}, "on_each_pair's_order": {"agree": 19, "disagree": 0, "too_close_to_tell": 9}, "mean_difference": 0.015, "mean_absolute_difference_as_percent_of_the_mean_size": 6.6, "mean_absolute_difference_in_changes_between_members_as_percent_of_their_mean_size": 31.5}, "rev-vdW-DF2 against HSE06": {"on_each_member's_sign": {"agree": 8, "disagree": 0}, "on_each_pair's_order": {"agree": 12, "disagree": 1, "too_close_to_tell": 15}, "mean_difference": 0.0025, "mean_absolute_difference_as_percent_of_the_mean_size": 13.8, "mean_absolute_difference_in_changes_between_members_as_percent_of_their_mean_size": 65.2}}}]}